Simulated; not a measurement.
{"formula": "BaZrAs2", "space_group": "R-3m", "property": "orbital make-up of the electronic states", "method": {"name": "r²SCAN+rVV10, with Löwdin's projections of the states", "program": "our DFT code", "known_error": "In our tests on 61 crystals, our DFT code and VASP agreed within 0.05 eV on a centre and 1 point on a share nine times in ten, but another choice of orbitals often changes a share by 10 to 60% of itself, and typically moves a centre by 0.1 eV, or by 0.3 for an early metal's d and 0.7 for a metal's p."}, "notes": ["Our DFT code projects the states on free atoms' orbitals, made orthogonal by Löwdin's method, and our own script averages over energy, so counts and shares are approximate.", "A shell's centre is the mean energy of the middle 80% of its filled states, over all its element's atoms, and its marks are the means around their 10% and 90% points. Its count includes its share of the bonds, so a formally empty shell has one too.", "Energies are from the Fermi level, and states are counted down to −17 eV. A shell may have gaps between its marks, so its centre is a mean and needn't be a level. Weight in a distant band can pull a mark far out, and the centre too.", "Densities of states are of both spins, and are converged to about 5%, except beside narrow peaks and in dips. Those at the Fermi level are averaged over about 0.1 eV, so beside a steep edge they take in its tail.", "The rest of the states lies in shells that aren't named, such as most elements' outer s, or in no orbital, as between the atoms. Most metals' empty p shells aren't projected on, so their neighbours' counts and shares take in part of that weight.", "The empty d shell of Ba is projected on for the shares, and not for the counts.", "The d shell of Ba is wide enough to take in part of the neighbours' states, so its weight at the Fermi level can be too high.", "These states are calculated without spin–orbit coupling, which would split Ba 5p."], "values": {"filled_shells": {"Ba 5p": {"electrons_per_atom": 6.0, "centre_eV": -13.32, "lower_mark_eV": -13.8, "upper_mark_eV": -12.1}, "Zr 4d": {"electrons_per_atom": 2.7, "centre_eV": null, "lower_mark_eV": null, "upper_mark_eV": -1.2}, "As 4s": {"electrons_per_atom": 1.7, "centre_eV": -10.14, "lower_mark_eV": -11.4, "upper_mark_eV": -9.0}, "As 4p": {"electrons_per_atom": 4.2, "centre_eV": -2.19, "lower_mark_eV": -3.6, "upper_mark_eV": -0.9}}, "states_at_the_fermi_level_per_eV_per_atom": 0.13, "mean_states_per_eV_per_atom_in_ranges_from_the_fermi_level": {"−1.5 to 0 eV": 0.53, "−0.3 to 0 eV": 0.14, "0 to 0.3 eV": 0.13, "0 to 1.5 eV": 0.36}, "shares_at_the_fermi_level_percent": {"As 4p": 44, "Zr 4d": 29, "Ba 5d": 23, "the rest": 4}, "states_at_the_fermi_level_per_eV_per_atom_of_its_element": {"Ba 5d": 0.12, "Zr 4d": 0.15, "As 4s": 0.001, "As 4p": 0.12}}, "structure": {"cell": {"a": 4.084, "c": 22.149}, "sites": [["Ba", "3a", 0, 0, 0], ["Zr", "3b", 0, 0, 0.5], ["As", "6c", 0, 0, 0.2334]], "relaxed_in": "r²SCAN+rVV10", "starting_structure": "a calculated one from the Alexandria database"}, "ground_state": {"method": "r²SCAN+rVV10", "program": "our DFT code", "energy_above_hull_meV_per_atom": 0, "magnetic_order": "none"}, "notes_on_the_results": {"notes": ["Part of Zr 4d lies far down, among the s bands, which pull its lower mark down to −7.4 eV, and can pull its centre too, which comes out at −2.54 eV, so neither is given as a value.", "Within 1.5 eV of the Fermi level the density of states, per eV and atom and averaged over about 0.1 eV, is highest (0.88) at −1.25 eV. Within 1.5 eV of the Fermi level it is lowest (0.12) at +0.05 eV."]}, "run_times": {"this_property": ["Our DFT code, r²SCAN+rVV10 single point with density of states, 2 runs (4 atoms, 10×10×10 k-mesh, 19×19×19 k-mesh for the density of states): 18 to 20 s each on 16 vCPUs (AMD EPYC).", "Of these, the runs added for the analysis of the shells (methods run: r²SCAN+rVV10) used 5.3 vCPU-minutes.", "Of these, the runs added for the analysis of the Fermi level (methods run: r²SCAN+rVV10) used 4.8 vCPU-minutes.", "A calculation may also rest on runs that weren't added for it."]}}